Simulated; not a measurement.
{"material": "amorphous Zr₀.₇Al₀.₃O₁.₈₅ on GaN", "family": "amorphous insulators on GaN and silicon carbide", "design": {"channel": "GaN", "host": "Zr", "guest": "Al", "share": 0.3, "nitrogen": 0}, "what": "one periodic stack of amorphous Zr₀.₇Al₀.₃O₁.₈₅ and GaN(0001), with two interfaces", "formula": "Al12Ga120Zr28H18N120O83", "method": "Quenched from the melt with the learned potential PET-MAD, and partly relaxed in r²SCAN with the channel's inner planes held. The barriers use this stack's line-up, HSE06 edges for the channel, and dielectric-dependent PBE0 edges for the vibrating glass. The channel is two mirrored halves, whose backs are capped with hydrogen and face each other across a gap.", "check_against_measurements": {"summary": "Barriers for holes were compared with 18 photoemission values from three groups, mostly of simple oxides on GaN. A change of insulator within one group's values was 0.63 eV off, against 1.03 eV for predicting no change, but among the metal oxides alone it was hardly better than predicting no change. Barriers for electrons failed the same check (1.6 eV off, no better than no change), and oxynitrides, the interface's own dipole and the other properties are unchecked.", "properties": {"barrier for holes": {"bar": "missed, with an error in a change of 0.63 eV, where 0.5 was allowed and predicting no change gives 1.03", "least_change_taken_as_resolved": "0.65 eV"}}, "failed": {"barrier for electrons": "an error in a change of 1.63 eV, against a bar of 0.50 and 1.60 for predicting no change"}}, "caveats": ["The hybrid's gaps of these glasses can miss those of real films by about 2 eV either way. Silica's is 9.9 eV against a measured 8.9 (Afanas'ev and Stesmans, 2000), and MgO's barriers on GaN are 2.3 eV for holes and 0.1 for electrons, against a measured 1.2 and 2.8 (Supardan and colleagues, 2019)."], "caution": "Some of these results are doubtful; see the notes after them.", "against_photoemission": "This very pair wasn't compared. In the check's ZrO₂ on GaN, the insulator's conduction edge over the channel's valence edge is 0.32 eV below one group's measured value, and the barrier for holes is 0.75 eV above one group's measured value. This design may miss by another amount.", "quench_ps": 13.8, "barriers_ev": {"electrons": 1.468, "holes": 1.408}, "r2scan_gap_at_one_k_point_ev": 2.422, "largest_force_left_ev_angstrom": 0.109, "structure_from_learned_potential": {"lattice_angstrom": [[9.567, 5.524, 0.0], [-9.567, 5.524, 0.0], [0.0, 0.0, 45.718]], "sites_fractional": [["Ga", 0.9994, 0.4961, 0.6133], ["Ga", 0.171, 0.8313, 0.6135], ["Ga", 0.0027, 0.9975, 0.6138], ["Ga", 0.1704, 0.3354, 0.6144], ["Ga", 0.345, 0.6662, 0.612], ["Ga", 0.333, 0.1606, 0.6142], ["Ga", 0.5002, 0.4937, 0.6141], ["Ga", 0.6728, 0.8327, 0.614], ["Ga", 0.5029, 0.0008, 0.6125], ["Ga", 0.6654, 0.3287, 0.6134], ["Ga", 0.8361, 0.6642, 0.6146], ["Ga", 0.8321, 0.1605, 0.6129], ["N", 0.1716, 0.6633, 0.6007], ["N", 0.3338, 0.9963, 0.5989], ["N", 0.1677, 0.166, 0.6008], ["N", 0.3378, 0.4976, 0.5986], ["N", 0.5079, 0.8354, 0.5994], ["N", 0.4996, 0.3271, 0.5992], ["N", 0.6689, 0.6637, 0.6009], ["N", 0.8371, 0.9961, 0.5991], ["N", 0.6692, 0.1664, 0.599], ["N", 0.8334, 0.4972, 0.6], ["N", 0.0029, 0.8305, 0.6], ["N", 0.9991, 0.3294, 0.6], ["Ga", 0.1673, 0.6663, 0.5572], ["Ga", 0.3334, 0.9999, 0.5567], ["Ga", 0.167, 0.1668, 0.5575], ["Ga", 0.334, 0.4992, 0.5566], ["Ga", 0.5015, 0.834, 0.5567], ["Ga", 0.4998, 0.3324, 0.557], ["Ga", 0.6668, 0.6661, 0.5576], ["Ga", 0.8337, 0.9993, 0.5568], ["Ga", 0.6672, 0.167, 0.5567], ["Ga", 0.833, 0.4996, 0.5571], ["Ga", 0.0002, 0.8329, 0.5572], ["Ga", 0.9999, 0.3326, 0.5572], ["N", 0.0, 0.5, 0.5429], ["N", 0.1667, 0.8333, 0.5429], ["N", 0.0, 0.0, 0.5429], ["N", 0.1667, 0.3333, 0.5429], ["N", 0.3333, 0.6667, 0.5429], ["N", 0.3333, 0.1667, 0.5429], ["N", 0.5, 0.5, 0.5429], ["N", 0.6667, 0.8333, 0.5429], ["N", 0.5, 0.0, 0.5429], ["N", 0.6667, 0.3333, 0.5429], ["N", 0.8333, 0.6667, 0.5429], ["N", 0.8333, 0.1667, 0.5429], ["Ga", 0.0, 0.5, 0.5001], ["Ga", 0.1667, 0.8333, 0.5001], ["Ga", 0.0, 0.0, 0.5001], ["Ga", 0.1667, 0.3333, 0.5001], ["Ga", 0.3333, 0.6667, 0.5001], ["Ga", 0.3333, 0.1667, 0.5001], ["Ga", 0.5, 0.5, 0.5001], ["Ga", 0.6667, 0.8333, 0.5001], ["Ga", 0.5, 0.0, 0.5001], ["Ga", 0.6667, 0.3333, 0.5001], ["Ga", 0.8333, 0.6667, 0.5001], ["Ga", 0.8333, 0.1667, 0.5001], ["N", 0.1667, 0.6667, 0.4861], ["N", 0.3333, 1.0, 0.4861], ["N", 0.1667, 0.1667, 0.4861], ["N", 0.3333, 0.5, 0.4861], ["N", 0.5, 0.8333, 0.4861], ["N", 0.5, 0.3333, 0.4861], ["N", 0.6667, 0.6667, 0.4861], ["N", 0.8333, 1.0, 0.4861], ["N", 0.6667, 0.1667, 0.4861], ["N", 0.8333, 0.5, 0.4861], ["N", 0.0, 0.8333, 0.4861], ["N", 1.0, 0.3333, 0.4861], ["Ga", 0.1667, 0.6667, 0.4433], ["Ga", 0.3333, 1.0, 0.4433], ["Ga", 0.1667, 0.1667, 0.4433], ["Ga", 0.3333, 0.5, 0.4433], ["Ga", 0.5, 0.8333, 0.4433], ["Ga", 0.5, 0.3333, 0.4433], ["Ga", 0.6667, 0.6667, 0.4433], ["Ga", 0.8333, 1.0, 0.4433], ["Ga", 0.6667, 0.1667, 0.4433], ["Ga", 0.8333, 0.5, 0.4433], ["Ga", 0.0, 0.8333, 0.4433], ["Ga", 1.0, 0.3333, 0.4433], ["N", 0.0, 0.5, 0.4293], ["N", 0.1667, 0.8333, 0.4293], ["N", 0.0, 0.0, 0.4293], ["N", 0.1667, 0.3333, 0.4293], ["N", 0.3333, 0.6667, 0.4293], ["N", 0.3333, 0.1667, 0.4293], ["N", 0.5, 0.5, 0.4293], ["N", 0.6667, 0.8333, 0.4293], ["N", 0.5, 0.0, 0.4293], ["N", 0.6667, 0.3333, 0.4293], ["N", 0.8333, 0.6667, 0.4293], ["N", 0.8333, 0.1667, 0.4293], ["Ga", 0.0, 0.5, 0.3865], ["Ga", 0.1667, 0.8333, 0.3865], ["Ga", 0.0, 0.0, 0.3865], ["Ga", 0.1667, 0.3333, 0.3865], ["Ga", 0.3333, 0.6667, 0.3865], ["Ga", 0.3333, 0.1667, 0.3865], ["Ga", 0.5, 0.5, 0.3865], ["Ga", 0.6667, 0.8333, 0.3865], ["Ga", 0.5, 0.0, 0.3865], ["Ga", 0.6667, 0.3333, 0.3865], ["Ga", 0.8333, 0.6667, 0.3865], ["Ga", 0.8333, 0.1667, 0.3865], ["N", 0.1667, 0.6667, 0.3725], ["N", 0.3333, 1.0, 0.3725], ["N", 0.1667, 0.1667, 0.3725], ["N", 0.3333, 0.5, 0.3725], ["N", 0.5, 0.8333, 0.3725], ["N", 0.5, 0.3333, 0.3725], ["N", 0.6667, 0.6667, 0.3725], ["N", 0.8333, 1.0, 0.3725], ["N", 0.6667, 0.1667, 0.3725], ["N", 0.8333, 0.5, 0.3725], ["N", 0.0, 0.8333, 0.3725], ["N", 1.0, 0.3333, 0.3725], ["H", 0.3333, 1.0, 0.3502], ["H", 0.1667, 0.1667, 0.3502], ["H", 0.3333, 0.5, 0.3502], ["H", 0.5, 0.8333, 0.3502], ["H", 0.6667, 0.6667, 0.3502], ["H", 0.6667, 0.1667, 0.3502], ["H", 0.8333, 0.5, 0.3502], ["H", 0.0, 0.8333, 0.3502], ["H", 1.0, 0.3333, 0.3502], ["Ga", 0.9963, 0.5033, 0.0007], ["Ga", 0.168, 0.8396, 0.0035], ["Ga", 0.9991, 0.0035, 0.9989], ["Ga", 0.1683, 0.3366, 0.0015], ["Ga", 0.3293, 0.6641, 0.0043], ["Ga", 0.3359, 0.1662, 0.9983], ["Ga", 0.5007, 0.5007, 0.0011], ["Ga", 0.6685, 0.8362, 0.9998], ["Ga", 0.4967, 0.995, 0.9984], ["Ga", 0.6649, 0.338, 0.9976], ["Ga", 0.8322, 0.6723, 0.9996], ["Ga", 0.8335, 0.17, 0.9979], ["N", 0.1623, 0.668, 0.0159], ["N", 0.3378, 0.0044, 0.0149], ["N", 0.1688, 0.1673, 0.013], ["N", 0.3342, 0.4991, 0.0159], ["N", 0.5001, 0.8328, 0.0143], ["N", 0.4993, 0.3327, 0.0138], ["N", 0.6659, 0.6689, 0.0142], ["N", 0.8336, 0.0047, 0.0138], ["N", 0.6644, 0.1683, 0.0111], ["N", 0.8296, 0.5026, 0.0136], ["N", 0.9984, 0.8377, 0.0141], ["N", 0.9996, 0.3373, 0.0136], ["Ga", 0.1655, 0.6663, 0.0578], ["Ga", 0.3351, 0.0016, 0.057], ["Ga", 0.1674, 0.1661, 0.0562], ["Ga", 0.3337, 0.4993, 0.0578], ["Ga", 0.501, 0.8343, 0.0569], ["Ga", 0.5, 0.3326, 0.0563], ["Ga", 0.6666, 0.6671, 0.0567], ["Ga", 0.8337, 0.001, 0.0563], ["Ga", 0.6665, 0.1672, 0.0553], ["Ga", 0.8323, 0.5001, 0.0564], ["Ga", 0.9991, 0.834, 0.0568], ["Ga", 0.9997, 0.3337, 0.0565], ["N", 0.0, 0.5, 0.0708], ["N", 0.1667, 0.8333, 0.0708], ["N", 0.0, 0.0, 0.0708], ["N", 0.1667, 0.3333, 0.0708], ["N", 0.3333, 0.6667, 0.0708], ["N", 0.3333, 0.1667, 0.0708], ["N", 0.5, 0.5, 0.0708], ["N", 0.6667, 0.8333, 0.0708], ["N", 0.5, 0.0, 0.0708], ["N", 0.6667, 0.3333, 0.0708], ["N", 0.8333, 0.6667, 0.0708], ["N", 0.8333, 0.1667, 0.0708], ["Ga", 0.0, 0.5, 0.1136], ["Ga", 0.1667, 0.8333, 0.1136], ["Ga", 0.0, 0.0, 0.1136], ["Ga", 0.1667, 0.3333, 0.1136], ["Ga", 0.3333, 0.6667, 0.1136], ["Ga", 0.3333, 0.1667, 0.1136], ["Ga", 0.5, 0.5, 0.1136], ["Ga", 0.6667, 0.8333, 0.1136], ["Ga", 0.5, 0.0, 0.1136], ["Ga", 0.6667, 0.3333, 0.1136], ["Ga", 0.8333, 0.6667, 0.1136], ["Ga", 0.8333, 0.1667, 0.1136], ["N", 0.1667, 0.6667, 0.1276], ["N", 0.3333, 1.0, 0.1276], ["N", 0.1667, 0.1667, 0.1276], ["N", 0.3333, 0.5, 0.1276], ["N", 0.5, 0.8333, 0.1276], ["N", 0.5, 0.3333, 0.1276], ["N", 0.6667, 0.6667, 0.1276], ["N", 0.8333, 1.0, 0.1276], ["N", 0.6667, 0.1667, 0.1276], ["N", 0.8333, 0.5, 0.1276], ["N", 0.0, 0.8333, 0.1276], ["N", 1.0, 0.3333, 0.1276], ["Ga", 0.1667, 0.6667, 0.1704], ["Ga", 0.3333, 1.0, 0.1704], ["Ga", 0.1667, 0.1667, 0.1704], ["Ga", 0.3333, 0.5, 0.1704], ["Ga", 0.5, 0.8333, 0.1704], ["Ga", 0.5, 0.3333, 0.1704], ["Ga", 0.6667, 0.6667, 0.1704], ["Ga", 0.8333, 1.0, 0.1704], ["Ga", 0.6667, 0.1667, 0.1704], ["Ga", 0.8333, 0.5, 0.1704], ["Ga", 0.0, 0.8333, 0.1704], ["Ga", 1.0, 0.3333, 0.1704], ["N", 0.0, 0.5, 0.1844], ["N", 0.1667, 0.8333, 0.1844], ["N", 0.0, 0.0, 0.1844], ["N", 0.1667, 0.3333, 0.1844], ["N", 0.3333, 0.6667, 0.1844], ["N", 0.3333, 0.1667, 0.1844], ["N", 0.5, 0.5, 0.1844], ["N", 0.6667, 0.8333, 0.1844], ["N", 0.5, 0.0, 0.1844], ["N", 0.6667, 0.3333, 0.1844], ["N", 0.8333, 0.6667, 0.1844], ["N", 0.8333, 0.1667, 0.1844], ["Ga", 0.0, 0.5, 0.2272], ["Ga", 0.1667, 0.8333, 0.2272], ["Ga", 0.0, 0.0, 0.2272], ["Ga", 0.1667, 0.3333, 0.2272], ["Ga", 0.3333, 0.6667, 0.2272], ["Ga", 0.3333, 0.1667, 0.2272], ["Ga", 0.5, 0.5, 0.2272], ["Ga", 0.6667, 0.8333, 0.2272], ["Ga", 0.5, 0.0, 0.2272], ["Ga", 0.6667, 0.3333, 0.2272], ["Ga", 0.8333, 0.6667, 0.2272], ["Ga", 0.8333, 0.1667, 0.2272], ["N", 0.1667, 0.6667, 0.2412], ["N", 0.3333, 1.0, 0.2412], ["N", 0.1667, 0.1667, 0.2412], ["N", 0.3333, 0.5, 0.2412], ["N", 0.5, 0.8333, 0.2412], ["N", 0.5, 0.3333, 0.2412], ["N", 0.6667, 0.6667, 0.2412], ["N", 0.8333, 1.0, 0.2412], ["N", 0.6667, 0.1667, 0.2412], ["N", 0.8333, 0.5, 0.2412], ["N", 0.0, 0.8333, 0.2412], ["N", 1.0, 0.3333, 0.2412], ["H", 0.3333, 1.0, 0.2635], ["H", 0.1667, 0.1667, 0.2635], ["H", 0.3333, 0.5, 0.2635], ["H", 0.5, 0.8333, 0.2635], ["H", 0.6667, 0.6667, 0.2635], ["H", 0.6667, 0.1667, 0.2635], ["H", 0.8333, 0.5, 0.2635], ["H", 0.0, 0.8333, 0.2635], ["H", 1.0, 0.3333, 0.2635], ["O", 0.5813, 0.4412, 0.7712], ["Zr", 0.4636, 0.0321, 0.8678], ["O", 0.9959, 0.5436, 0.9601], ["Zr", 0.0716, 0.5054, 0.8295], ["O", 0.1805, 0.3422, 0.9605], ["O", 0.0164, 0.1055, 0.8158], ["O", 0.6891, 0.1173, 0.7424], ["O", 0.3633, 0.3414, 0.7144], ["O", 0.899, 0.3317, 0.8449], ["O", 0.1778, 0.3785, 0.6528], ["Zr", 0.0155, 0.8315, 0.6806], ["O", 0.6686, 0.4392, 0.8268], ["O", 0.3819, 0.6273, 0.9189], ["O", 0.6525, 0.4703, 0.7049], ["O", 0.2287, 0.8916, 0.7848], ["O", 0.1753, 0.8426, 0.6544], ["Zr", 0.671, 0.125, 0.6847], ["O", 0.6659, 0.3241, 0.6549], ["O", 0.7993, 0.1103, 0.6517], ["O", 0.0987, 0.856, 0.8382], ["O", 0.5012, 0.1492, 0.6982], ["Zr", 0.8846, 0.8507, 0.7487], ["Zr", 0.2802, 0.4393, 0.7978], ["O", 0.2854, 0.6215, 0.9654], ["Zr", 0.4868, 0.3288, 0.9289], ["O", 0.379, 0.1284, 0.8375], ["Zr", 0.343, 0.975, 0.9314], ["Al", 0.7561, 0.1664, 0.8367], ["Zr", 0.8338, 0.5428, 0.9328], ["Al", 0.1684, 0.6751, 0.9511], ["O", 0.6827, 0.6991, 0.7586], ["O", 0.869, 0.0109, 0.7679], ["Zr", 0.4153, 0.7702, 0.7318], ["O", 0.9996, 0.5046, 0.6546], ["Al", 0.2084, 0.0212, 0.8528], ["O", 0.2758, 0.728, 0.6976], ["Al", 0.2846, 0.7611, 0.7885], ["O", 0.4863, 0.9404, 0.9038], ["O", 0.0887, 0.2413, 0.7493], ["O", 0.8118, 0.0527, 0.8502], ["O", 0.0769, 0.3235, 0.8987], ["O", 0.3332, 0.1452, 0.6544], ["Zr", 0.8219, 0.4839, 0.6808], ["Zr", 0.024, 0.1848, 0.8639], ["O", 0.7065, 0.0913, 0.8022], ["O", 0.3506, 0.3878, 0.9127], ["O", 0.6832, 0.8094, 0.9049], ["O", 0.1916, 0.8392, 0.964], ["Al", 0.583, 0.0561, 0.7733], ["O", 0.9063, 0.4051, 0.7543], ["O", 0.9328, 0.7459, 0.9068], ["O", 0.4756, 0.9013, 0.841], ["O", 0.0924, 0.9979, 0.7616], ["O", 0.8749, 0.8613, 0.7055], ["Zr", 0.3466, 0.9444, 0.6846], ["Al", 0.3338, 0.4895, 0.9452], ["O", 0.3617, 0.1529, 0.958], ["Zr", 0.8921, 0.2311, 0.7349], ["O", 0.6254, 0.7648, 0.8157], ["O", 0.9535, 0.7184, 0.7641], ["O", 0.0876, 0.651, 0.7986], ["Al", 0.233, 0.3734, 0.7303], ["Zr", 0.0276, 0.5974, 0.7478], ["O", 0.1577, 0.1284, 0.8679], ["O", 0.275, 0.2421, 0.7888], ["O", 0.5013, 0.0073, 0.6523], ["Zr", 0.8082, 0.9573, 0.8106], ["O", 0.2332, 0.6661, 0.7544], ["Zr", 0.6678, 0.6071, 0.8018], ["O", 0.452, 0.6344, 0.8623], ["Al", 0.4736, 0.7445, 0.8339], ["Al", 0.5251, 0.7584, 0.6754], ["O", 0.183, 0.9577, 0.7074], ["Zr", 0.5401, 0.8195, 0.9273], ["Zr", 0.0111, 0.1977, 0.9357], ["O", 0.3758, 0.9371, 0.7318], ["O", 0.4978, 0.4619, 0.6531], ["Zr", 0.8527, 0.8586, 0.928], ["O", 0.1861, 0.3847, 0.8443], ["O", 0.4763, 0.4843, 0.9613], ["O", 0.4786, 0.9532, 0.9583], ["O", 0.9792, 0.9738, 0.6547], ["O", 0.3583, 0.5023, 0.7554], ["O", 0.9379, 0.047, 0.9045], ["O", 0.1803, 0.6111, 0.8662], ["Zr", 0.4672, 0.3063, 0.6783], ["O", 0.48, 0.1445, 0.7771], ["O", 0.9729, 0.6437, 0.7069], ["Zr", 0.289, 0.0288, 0.752], ["O", 0.2524, 0.941, 0.8826], ["O", 0.6691, 0.381, 0.9574], ["O", 0.8371, 0.0825, 0.7029], ["O", 0.8611, 0.1932, 0.9582], ["O", 0.0887, 0.3999, 0.7949], ["O", 0.5007, 0.6604, 0.7084], ["Zr", 0.0792, 0.7217, 0.88], ["Zr", 0.4704, 0.2867, 0.8065], ["O", 0.681, 0.8451, 0.9596], ["O", 0.47, 0.8676, 0.7746], ["O", 0.9274, 0.5089, 0.8985], ["O", 0.8275, 0.3176, 0.6997], ["O", 0.8703, 0.7989, 0.8055], ["O", 0.8309, 0.6939, 0.9591], ["O", 0.862, 0.6605, 0.6552], ["O", 0.2042, 0.7492, 0.9167], ["O", 0.6838, 0.8325, 0.6561], ["O", 0.6668, 0.4475, 0.9016], ["Al", 0.0811, 0.1344, 0.7793], ["O", 0.3765, 0.6687, 0.6524], ["Zr", 0.2876, 0.5013, 0.8817], ["Zr", 0.7752, 0.4264, 0.8653], ["Zr", 0.1776, 0.5314, 0.6738], ["O", 0.9926, 0.0163, 0.9583], ["O", 0.9395, 0.5891, 0.8463], ["O", 0.6491, 0.2055, 0.8584], ["Zr", 0.5479, 0.5224, 0.7338], ["Al", 0.8402, 0.9851, 0.6724], ["O", 0.3208, 0.647, 0.8112], ["Al", 0.0404, 0.789, 0.8019], ["O", 0.4537, 0.1594, 0.9065], ["O", 0.5413, 0.906, 0.6968], ["O", 0.1333, 0.4335, 0.7122], ["O", 0.4652, 0.4757, 0.8165]]}, "structure_after_r2scan": {"lattice_angstrom": [[9.567, 5.524, 0.0], [-9.567, 5.524, 0.0], [0.0, 0.0, 45.718]], "sites_fractional": [["Ga", 0.9979, 0.4963, 0.6136], ["Ga", 0.1694, 0.832, 0.6134], ["Ga", 0.001, 0.9982, 0.6138], ["Ga", 0.1689, 0.3362, 0.6142], ["Ga", 0.3434, 0.6663, 0.6122], ["Ga", 0.3319, 0.1612, 0.614], ["Ga", 0.4988, 0.4937, 0.6142], ["Ga", 0.671, 0.8328, 0.6143], ["Ga", 0.5012, 0.0011, 0.6125], ["Ga", 0.6643, 0.3293, 0.6134], ["Ga", 0.8348, 0.6646, 0.6146], ["Ga", 0.8305, 0.1602, 0.6133], ["N", 0.1702, 0.6637, 0.6008], ["N", 0.3326, 0.9967, 0.5988], ["N", 0.1664, 0.1664, 0.6008], ["N", 0.3369, 0.4983, 0.5986], ["N", 0.5067, 0.8356, 0.5995], ["N", 0.4987, 0.3276, 0.5992], ["N", 0.6677, 0.6642, 0.6009], ["N", 0.8352, 0.996, 0.5992], ["N", 0.6681, 0.1666, 0.5991], ["N", 0.8324, 0.4978, 0.6], ["N", 0.0015, 0.8312, 0.6001], ["N", 0.9971, 0.3294, 0.6], ["Ga", 0.1672, 0.6664, 0.5573], ["Ga", 0.3332, 0.9999, 0.5567], ["Ga", 0.1667, 0.1669, 0.5576], ["Ga", 0.3339, 0.4993, 0.5566], ["Ga", 0.5014, 0.834, 0.5568], ["Ga", 0.4998, 0.3325, 0.557], ["Ga", 0.6667, 0.6662, 0.5576], ["Ga", 0.8335, 0.9993, 0.5569], ["Ga", 0.6671, 0.1672, 0.5568], ["Ga", 0.8329, 0.4997, 0.5572], ["Ga", 1.0, 0.8331, 0.5572], ["Ga", 0.9996, 0.3327, 0.5573], ["N", 0.0, 0.5, 0.5429], ["N", 0.1667, 0.8333, 0.5429], ["N", 0.0, 0.0, 0.5429], ["N", 0.1667, 0.3333, 0.5429], ["N", 0.3333, 0.6667, 0.5429], ["N", 0.3333, 0.1667, 0.5429], ["N", 0.5, 0.5, 0.5429], ["N", 0.6667, 0.8333, 0.5429], ["N", 0.5, 0.0, 0.5429], ["N", 0.6667, 0.3333, 0.5429], ["N", 0.8333, 0.6667, 0.5429], ["N", 0.8333, 0.1667, 0.5429], ["Ga", 0.0, 0.5, 0.5001], ["Ga", 0.1667, 0.8333, 0.5001], ["Ga", 0.0, 0.0, 0.5001], ["Ga", 0.1667, 0.3333, 0.5001], ["Ga", 0.3333, 0.6667, 0.5001], ["Ga", 0.3333, 0.1667, 0.5001], ["Ga", 0.5, 0.5, 0.5001], ["Ga", 0.6667, 0.8333, 0.5001], ["Ga", 0.5, 0.0, 0.5001], ["Ga", 0.6667, 0.3333, 0.5001], ["Ga", 0.8333, 0.6667, 0.5001], ["Ga", 0.8333, 0.1667, 0.5001], ["N", 0.1667, 0.6667, 0.4861], ["N", 0.3333, 1.0, 0.4861], ["N", 0.1667, 0.1667, 0.4861], ["N", 0.3333, 0.5, 0.4861], ["N", 0.5, 0.8333, 0.4861], ["N", 0.5, 0.3333, 0.4861], ["N", 0.6667, 0.6667, 0.4861], ["N", 0.8333, 1.0, 0.4861], ["N", 0.6667, 0.1667, 0.4861], ["N", 0.8333, 0.5, 0.4861], ["N", 0.0, 0.8333, 0.4861], ["N", 1.0, 0.3333, 0.4861], ["Ga", 0.1667, 0.6667, 0.4433], ["Ga", 0.3333, 1.0, 0.4433], ["Ga", 0.1667, 0.1667, 0.4433], ["Ga", 0.3333, 0.5, 0.4433], ["Ga", 0.5, 0.8333, 0.4433], ["Ga", 0.5, 0.3333, 0.4433], ["Ga", 0.6667, 0.6667, 0.4433], ["Ga", 0.8333, 1.0, 0.4433], ["Ga", 0.6667, 0.1667, 0.4433], ["Ga", 0.8333, 0.5, 0.4433], ["Ga", 0.0, 0.8333, 0.4433], ["Ga", 1.0, 0.3333, 0.4433], ["N", 0.0, 0.5, 0.4293], ["N", 0.1667, 0.8333, 0.4293], ["N", 0.0, 0.0, 0.4293], ["N", 0.1667, 0.3333, 0.4293], ["N", 0.3333, 0.6667, 0.4293], ["N", 0.3333, 0.1667, 0.4293], ["N", 0.5, 0.5, 0.4293], ["N", 0.6667, 0.8333, 0.4293], ["N", 0.5, 0.0, 0.4293], ["N", 0.6667, 0.3333, 0.4293], ["N", 0.8333, 0.6667, 0.4293], ["N", 0.8333, 0.1667, 0.4293], ["Ga", 0.0, 0.5, 0.3865], ["Ga", 0.1667, 0.8333, 0.3865], ["Ga", 0.0, 0.0, 0.3865], ["Ga", 0.1667, 0.3333, 0.3865], ["Ga", 0.3333, 0.6667, 0.3865], ["Ga", 0.3333, 0.1667, 0.3865], ["Ga", 0.5, 0.5, 0.3865], ["Ga", 0.6667, 0.8333, 0.3865], ["Ga", 0.5, 0.0, 0.3865], ["Ga", 0.6667, 0.3333, 0.3865], ["Ga", 0.8333, 0.6667, 0.3865], ["Ga", 0.8333, 0.1667, 0.3865], ["N", 0.1667, 0.6667, 0.3725], ["N", 0.3333, 1.0, 0.3725], ["N", 0.1667, 0.1667, 0.3725], ["N", 0.3333, 0.5, 0.3725], ["N", 0.5, 0.8333, 0.3725], ["N", 0.5, 0.3333, 0.3725], ["N", 0.6667, 0.6667, 0.3725], ["N", 0.8333, 1.0, 0.3725], ["N", 0.6667, 0.1667, 0.3725], ["N", 0.8333, 0.5, 0.3725], ["N", 0.0, 0.8333, 0.3725], ["N", 1.0, 0.3333, 0.3725], ["H", 0.3333, 1.0, 0.3502], ["H", 0.1667, 0.1667, 0.3502], ["H", 0.3333, 0.5, 0.3502], ["H", 0.5, 0.8333, 0.3502], ["H", 0.6667, 0.6667, 0.3502], ["H", 0.6667, 0.1667, 0.3502], ["H", 0.8333, 0.5, 0.3502], ["H", 0.0, 0.8333, 0.3502], ["H", 1.0, 0.3333, 0.3502], ["Ga", 0.9953, 0.5033, 0.0007], ["Ga", 0.1673, 0.8401, 0.0035], ["Ga", 0.9981, 0.0039, 0.9986], ["Ga", 0.1671, 0.3371, 0.0013], ["Ga", 0.3295, 0.6655, 0.0041], ["Ga", 0.3351, 0.1666, 0.9985], ["Ga", 0.4997, 0.5011, 0.0009], ["Ga", 0.6675, 0.8366, 0.9998], ["Ga", 0.4963, 0.9959, 0.9984], ["Ga", 0.6641, 0.3385, 0.9976], ["Ga", 0.8313, 0.6727, 0.9995], ["Ga", 0.8325, 0.1702, 0.998], ["N", 0.1619, 0.6682, 0.0157], ["N", 0.3374, 0.0048, 0.0149], ["N", 0.1678, 0.168, 0.0129], ["N", 0.3332, 0.4998, 0.0157], ["N", 0.4998, 0.8337, 0.0143], ["N", 0.4987, 0.3335, 0.0137], ["N", 0.665, 0.669, 0.0141], ["N", 0.833, 0.0049, 0.0137], ["N", 0.6639, 0.1689, 0.0113], ["N", 0.8291, 0.5033, 0.0135], ["N", 0.9977, 0.8384, 0.0139], ["N", 0.9988, 0.3375, 0.0136], ["Ga", 0.1654, 0.6663, 0.0577], ["Ga", 0.3351, 0.0017, 0.057], ["Ga", 0.1671, 0.1662, 0.0561], ["Ga", 0.3336, 0.4994, 0.0576], ["Ga", 0.5009, 0.8344, 0.0569], ["Ga", 0.4999, 0.3328, 0.0563], ["Ga", 0.6665, 0.6671, 0.0567], ["Ga", 0.8336, 0.001, 0.0563], ["Ga", 0.6663, 0.1672, 0.0553], ["Ga", 0.8322, 0.5003, 0.0564], ["Ga", 0.9989, 0.8341, 0.0567], ["Ga", 0.9995, 0.3337, 0.0565], ["N", 0.0, 0.5, 0.0708], ["N", 0.1667, 0.8333, 0.0708], ["N", 0.0, 0.0, 0.0708], ["N", 0.1667, 0.3333, 0.0708], ["N", 0.3333, 0.6667, 0.0708], ["N", 0.3333, 0.1667, 0.0708], ["N", 0.5, 0.5, 0.0708], ["N", 0.6667, 0.8333, 0.0708], ["N", 0.5, 0.0, 0.0708], ["N", 0.6667, 0.3333, 0.0708], ["N", 0.8333, 0.6667, 0.0708], ["N", 0.8333, 0.1667, 0.0708], ["Ga", 0.0, 0.5, 0.1136], ["Ga", 0.1667, 0.8333, 0.1136], ["Ga", 0.0, 0.0, 0.1136], ["Ga", 0.1667, 0.3333, 0.1136], ["Ga", 0.3333, 0.6667, 0.1136], ["Ga", 0.3333, 0.1667, 0.1136], ["Ga", 0.5, 0.5, 0.1136], ["Ga", 0.6667, 0.8333, 0.1136], ["Ga", 0.5, 0.0, 0.1136], ["Ga", 0.6667, 0.3333, 0.1136], ["Ga", 0.8333, 0.6667, 0.1136], ["Ga", 0.8333, 0.1667, 0.1136], ["N", 0.1667, 0.6667, 0.1276], ["N", 0.3333, 1.0, 0.1276], ["N", 0.1667, 0.1667, 0.1276], ["N", 0.3333, 0.5, 0.1276], ["N", 0.5, 0.8333, 0.1276], ["N", 0.5, 0.3333, 0.1276], ["N", 0.6667, 0.6667, 0.1276], ["N", 0.8333, 1.0, 0.1276], ["N", 0.6667, 0.1667, 0.1276], ["N", 0.8333, 0.5, 0.1276], ["N", 0.0, 0.8333, 0.1276], ["N", 1.0, 0.3333, 0.1276], ["Ga", 0.1667, 0.6667, 0.1704], ["Ga", 0.3333, 1.0, 0.1704], ["Ga", 0.1667, 0.1667, 0.1704], ["Ga", 0.3333, 0.5, 0.1704], ["Ga", 0.5, 0.8333, 0.1704], ["Ga", 0.5, 0.3333, 0.1704], ["Ga", 0.6667, 0.6667, 0.1704], ["Ga", 0.8333, 1.0, 0.1704], ["Ga", 0.6667, 0.1667, 0.1704], ["Ga", 0.8333, 0.5, 0.1704], ["Ga", 0.0, 0.8333, 0.1704], ["Ga", 1.0, 0.3333, 0.1704], ["N", 0.0, 0.5, 0.1844], ["N", 0.1667, 0.8333, 0.1844], ["N", 0.0, 0.0, 0.1844], ["N", 0.1667, 0.3333, 0.1844], ["N", 0.3333, 0.6667, 0.1844], ["N", 0.3333, 0.1667, 0.1844], ["N", 0.5, 0.5, 0.1844], ["N", 0.6667, 0.8333, 0.1844], ["N", 0.5, 0.0, 0.1844], ["N", 0.6667, 0.3333, 0.1844], ["N", 0.8333, 0.6667, 0.1844], ["N", 0.8333, 0.1667, 0.1844], ["Ga", 0.0, 0.5, 0.2272], ["Ga", 0.1667, 0.8333, 0.2272], ["Ga", 0.0, 0.0, 0.2272], ["Ga", 0.1667, 0.3333, 0.2272], ["Ga", 0.3333, 0.6667, 0.2272], ["Ga", 0.3333, 0.1667, 0.2272], ["Ga", 0.5, 0.5, 0.2272], ["Ga", 0.6667, 0.8333, 0.2272], ["Ga", 0.5, 0.0, 0.2272], ["Ga", 0.6667, 0.3333, 0.2272], ["Ga", 0.8333, 0.6667, 0.2272], ["Ga", 0.8333, 0.1667, 0.2272], ["N", 0.1667, 0.6667, 0.2412], ["N", 0.3333, 1.0, 0.2412], ["N", 0.1667, 0.1667, 0.2412], ["N", 0.3333, 0.5, 0.2412], ["N", 0.5, 0.8333, 0.2412], ["N", 0.5, 0.3333, 0.2412], ["N", 0.6667, 0.6667, 0.2412], ["N", 0.8333, 1.0, 0.2412], ["N", 0.6667, 0.1667, 0.2412], ["N", 0.8333, 0.5, 0.2412], ["N", 0.0, 0.8333, 0.2412], ["N", 1.0, 0.3333, 0.2412], ["H", 0.3333, 1.0, 0.2635], ["H", 0.1667, 0.1667, 0.2635], ["H", 0.3333, 0.5, 0.2635], ["H", 0.5, 0.8333, 0.2635], ["H", 0.6667, 0.6667, 0.2635], ["H", 0.6667, 0.1667, 0.2635], ["H", 0.8333, 0.5, 0.2635], ["H", 0.0, 0.8333, 0.2635], ["H", 1.0, 0.3333, 0.2635], ["O", 0.5733, 0.4403, 0.7714], ["Zr", 0.4563, 0.0309, 0.868], ["O", 0.9951, 0.5436, 0.9601], ["Zr", 0.0635, 0.5059, 0.8295], ["O", 0.1765, 0.3454, 0.9603], ["O", 0.0082, 0.1029, 0.8158], ["O", 0.6823, 0.1188, 0.7426], ["O", 0.3558, 0.3387, 0.7142], ["O", 0.8899, 0.3326, 0.8448], ["O", 0.1732, 0.3811, 0.6523], ["Zr", 0.0111, 0.8321, 0.6804], ["O", 0.6581, 0.4377, 0.8271], ["O", 0.3741, 0.622, 0.9179], ["O", 0.645, 0.4701, 0.7049], ["O", 0.2187, 0.8905, 0.7844], ["O", 0.1708, 0.8452, 0.6542], ["Zr", 0.6667, 0.1253, 0.6846], ["O", 0.6632, 0.3266, 0.6547], ["O", 0.7958, 0.11, 0.652], ["O", 0.0922, 0.8552, 0.8382], ["O", 0.4977, 0.1509, 0.6978], ["Zr", 0.8753, 0.8514, 0.7482], ["Zr", 0.2688, 0.4366, 0.7973], ["O", 0.2927, 0.6323, 0.9646], ["Zr", 0.4829, 0.3276, 0.929], ["O", 0.3713, 0.1271, 0.8376], ["Zr", 0.3385, 0.9755, 0.9316], ["Al", 0.7481, 0.1671, 0.8368], ["Zr", 0.8302, 0.5413, 0.933], ["Al", 0.1668, 0.6761, 0.951], ["O", 0.6746, 0.6982, 0.7584], ["O", 0.8593, 0.0088, 0.7682], ["Zr", 0.4086, 0.7738, 0.732], ["O", 0.9965, 0.5073, 0.6547], ["Al", 0.2014, 0.0203, 0.8528], ["O", 0.2694, 0.7298, 0.6973], ["Al", 0.2763, 0.7615, 0.7882], ["O", 0.4764, 0.9357, 0.9039], ["O", 0.081, 0.2422, 0.75], ["O", 0.8039, 0.0537, 0.8501], ["O", 0.0721, 0.3218, 0.8985], ["O", 0.3303, 0.1472, 0.6541], ["Zr", 0.8156, 0.4846, 0.6812], ["Zr", 0.0165, 0.1828, 0.8636], ["O", 0.6981, 0.0919, 0.8024], ["O", 0.3452, 0.3835, 0.9125], ["O", 0.6731, 0.8083, 0.9052], ["O", 0.1895, 0.8397, 0.9641], ["Al", 0.575, 0.0575, 0.7734], ["O", 0.8983, 0.4075, 0.7539], ["O", 0.9246, 0.7448, 0.9064], ["O", 0.4659, 0.8999, 0.8408], ["O", 0.0832, 0.998, 0.7605], ["O", 0.8689, 0.864, 0.7049], ["Zr", 0.3423, 0.9461, 0.6844], ["Al", 0.3312, 0.4866, 0.9443], ["O", 0.3584, 0.1531, 0.9582], ["Zr", 0.8853, 0.2331, 0.7352], ["O", 0.615, 0.7649, 0.815], ["O", 0.9435, 0.7203, 0.7643], ["O", 0.078, 0.6505, 0.7983], ["Al", 0.2253, 0.37, 0.7302], ["Zr", 0.0198, 0.6003, 0.7485], ["O", 0.1503, 0.1268, 0.868], ["O", 0.2655, 0.2395, 0.7888], ["O", 0.4971, 0.0087, 0.6522], ["Zr", 0.799, 0.9568, 0.8108], ["O", 0.2257, 0.6666, 0.7543], ["Zr", 0.6579, 0.6069, 0.8019], ["O", 0.4433, 0.6321, 0.8615], ["Al", 0.4635, 0.7432, 0.8335], ["Al", 0.5207, 0.759, 0.6757], ["O", 0.1779, 0.9597, 0.707], ["Zr", 0.5293, 0.8154, 0.9281], ["Zr", 0.0068, 0.1967, 0.9356], ["O", 0.3702, 0.9397, 0.7316], ["O", 0.4929, 0.4624, 0.6531], ["Zr", 0.844, 0.857, 0.9279], ["O", 0.1757, 0.3825, 0.8437], ["O", 0.4736, 0.484, 0.961], ["O", 0.4763, 0.955, 0.9583], ["O", 0.9753, 0.9747, 0.6546], ["O", 0.3498, 0.4976, 0.7552], ["O", 0.9291, 0.0454, 0.9045], ["O", 0.1727, 0.6095, 0.8662], ["Zr", 0.4621, 0.3069, 0.6784], ["O", 0.4705, 0.1437, 0.7769], ["O", 0.9656, 0.6463, 0.7072], ["Zr", 0.2805, 0.0294, 0.7519], ["O", 0.2454, 0.9405, 0.8825], ["O", 0.667, 0.3795, 0.9574], ["O", 0.8327, 0.0839, 0.7033], ["O", 0.8576, 0.1923, 0.9582], ["O", 0.0786, 0.4011, 0.7946], ["O", 0.493, 0.6616, 0.7088], ["Zr", 0.0728, 0.7215, 0.8802], ["Zr", 0.4625, 0.2866, 0.8066], ["O", 0.6755, 0.8426, 0.9597], ["O", 0.4615, 0.8689, 0.7745], ["O", 0.921, 0.5083, 0.8983], ["O", 0.8221, 0.3181, 0.6994], ["O", 0.8606, 0.7969, 0.8063], ["O", 0.8282, 0.6928, 0.9591], ["O", 0.8574, 0.6606, 0.6552], ["O", 0.1971, 0.7477, 0.9165], ["O", 0.6795, 0.8333, 0.6564], ["O", 0.6615, 0.447, 0.9021], ["Al", 0.0727, 0.1318, 0.7794], ["O", 0.3731, 0.6701, 0.6525], ["Zr", 0.2798, 0.4992, 0.8811], ["Zr", 0.7672, 0.4264, 0.8651], ["Zr", 0.1733, 0.5323, 0.674], ["O", 0.9896, 0.0166, 0.958], ["O", 0.9318, 0.5893, 0.8462], ["O", 0.6411, 0.2046, 0.8588], ["Zr", 0.5396, 0.5213, 0.7341], ["Al", 0.8366, 0.9835, 0.6734], ["O", 0.3108, 0.6463, 0.8109], ["Al", 0.029, 0.787, 0.8023], ["O", 0.4486, 0.1578, 0.9066], ["O", 0.5366, 0.9072, 0.6968], ["O", 0.1275, 0.4306, 0.7117], ["O", 0.4545, 0.4738, 0.8159]]}, "definitions": "The barrier for holes is the channel's valence edge less the insulator's, and that for electrons is the insulator's conduction edge less the channel's. By our own rule, the glass's valence edge passes over one filled level for every 20 anions, which in oxides usually puts it 0.2 to 0.7 eV under the highest, and with nitrogen can put it further. Its conduction edge passes over up to as many empty levels that are spread over fewer than ten atoms.", "notes_on_the_results": {"known_limit": "Against 12 measured cases on GaN and SiC, ten of this method's conduction edges were within about 0.8 eV, as often high as low. MgO's was about 3 eV too low, and that of an oxide of Al and Ti 1.5 eV too high. So a change in the barrier for electrons between insulators was no better than predicting none. "}, "run_times": ["r²SCAN and HSE06 on the channel's crystal (4 atoms): 11 s on 16 vCPUs (Intel Xeon).", "melt, quench and vibrations of the glass with PET-MAD, 6 runs (114 atoms): 1,701 to 1,749 s each on 4 vCPUs (AMD EPYC).", "r²SCAN relaxation of the glass in the DFT code, 6 runs (114 atoms): 88 to 669 s each on 16 vCPUs (AMD EPYC).", "levels of the glass in the DFT code, once with HSE06 and twice with dielectric-dependent PBE0, 6 runs (114 atoms): 209 to 320 s each on 16 vCPUs (AMD EPYC).", "melt and quench of the insulator on the channel with PET-MAD, 10 runs (291 atoms): 603 to 2,010 s each on 16 vCPUs (AMD EPYC, Intel Xeon).", "r²SCAN relaxation of the stack in the DFT code, 10 runs (381 atoms): 273 to 712 s each on 16 vCPUs (AMD EPYC)."]}